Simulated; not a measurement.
{"material": "amorphous Sc₀.₉Si₀.₁O₁.₅₅ on Ge", "family": "amorphous insulators on silicon, germanium and other cubic channels", "design": {"channel": "Ge", "host": "Sc", "guest": "Si", "share": 0.1, "nitrogen": 0}, "what": "one periodic stack of amorphous Sc₀.₉Si₀.₁O₁.₅₅ and Ge(001), with two interfaces", "formula": "Sc46Ge88O95Si5", "method": "A stack is periodic, with two abrupt interfaces on Ge(001), and has no native oxide, interlayer, hydrogen or fixed charge. The insulator has just enough extra anions to take the electrons of the faces' cut bonds. The insulator was melted and quenched between the faces by the learned potential PET-MAD, with every mass set to 25 u, under restraints that keep the channel whole, its back bonds free of anions, the anions apart and the film unpolarised. Then r²SCAN relaxed it for up to about eight steps at one k-point, with the channel's inner planes held, and lined up the two sides by the potentials at their atoms. The insulator's edges are medians over 6 cells of the glass alone, which PET-MAD quenched and r²SCAN relaxed. They are from PBE0 with 1/ε∞ of exact exchange, in one snapshot of PET-MAD's zero-point and 300 K vibrations. The channel's edges are HSE06's at r²SCAN's lattice, with the valence edge raised as spin–orbit coupling raises r²SCAN's. The code is our DFT code, but for the channel's lattice and spin–orbit shift and the glass's ε∞, which are VASP's.", "check_against_measurements": {"summary": "This method failed its check, against internal photoemission from one group on 12 channels and photoemission from seven groups on silicon. Between channels, a change in the insulator's conduction edge over the channel's valence edge was 0.68 eV off (root mean square), where 0.5 was allowed and predicting no change gives 0.70. A change of insulator was 0.69 eV off for electrons, against 0.64, and 0.87 for holes, against 0.92. Without silica, both were about twice as far off as predicting no change. Against internal photoemission, the conduction edges of insulators other than silica lay 0.5 eV too low on silicon, on average, and 0.5 eV too high on germanium. Barriers for holes were 0.7 eV too high on average, and Al₂O₃'s and HfO₂'s on silicon 0.9 to 2.3 eV too high. Nine of the alloy channels weren't compared, SiGe among them. The channel's gap, which the barrier for electrons subtracts, is unchecked, as are the density, the permittivity and the bonds.", "properties": {}}, "caveats": ["The potential feels no long-range field, and it sets where the ions near the interface end up, and so the interface's dipole. Melting eight pairs again in r²SCAN moved their mean barriers by up to 0.7 eV, and the standard errors leave that out.", "A stack has a gap if r²SCAN gives it over 0.3 eV at its one k-point. The others are averaged in, and the mean is unsound if they are the majority.", "By our own rule, a cell is partly crystallised if its cations' strongest Bragg peak is over half a perfect crystal's. Glassy ones have 0.15 to 0.4 of it, and some lie between.", "The hybrid's gaps of these glasses can miss those of real films by about 2 eV either way. Silica's is 9.9 eV against a measured 8.9 (Afanas'ev and Stesmans, 2000)."], "this_stack": {"electron_barrier_ev": 2.953, "hole_barrier_ev": 2.595, "r2scan_gap_at_one_k_point_ev": 0.492}, "mean_of_all_stacks": {"electron_barrier_ev": 2.88, "hole_barrier_ev": 2.667, "percent_with_a_gap": 100.0}, "partly_crystallised": false, "strongest_bragg_peak_of_the_cations": 0.246, "mean_atom_of_the_channel_faces": {"bonds_to_insulator_anions": 1.938, "bonds_to_insulator_cations": 0.0, "bonds_along_the_face": 0.0, "share_with_under_four_bonds": 0.062}, "largest_force_left_ev_angstrom": 0.059, "quench_ps": 13.8, "structure_from_learned_potential": {"lattice_angstrom": [[11.361, 0.0, 0.0], [0.0, 11.361, 0.0], [0.0, 0.0, 31.786]], "sites_fractional": [["Ge", 0.9688, 0.9774, 0.4427], ["Ge", 0.2672, 0.2878, 0.4437], ["Ge", 0.9919, 0.4768, 0.4572], ["Ge", 0.2909, 0.7646, 0.4549], ["Ge", 0.4825, 0.9947, 0.4471], ["Ge", 0.7736, 0.2625, 0.4494], ["Ge", 0.4916, 0.4805, 0.4471], ["Ge", 0.7594, 0.7452, 0.4473], ["Ge", 0.1221, 0.3898, 0.4007], ["Ge", 0.3723, 0.1329, 0.4025], ["Ge", 0.1304, 0.8646, 0.409], ["Ge", 0.3823, 0.6247, 0.4035], ["Ge", 0.6301, 0.3694, 0.4033], ["Ge", 0.8708, 0.1256, 0.3995], ["Ge", 0.6234, 0.8725, 0.4051], ["Ge", 0.8786, 0.6063, 0.4047], ["Ge", 0.0033, 0.251, 0.3579], ["Ge", 0.247, 0.9982, 0.3606], ["Ge", 0.0003, 0.7451, 0.361], ["Ge", 0.2524, 0.5069, 0.3575], ["Ge", 0.5026, 0.2492, 0.358], ["Ge", 0.7451, 0.9977, 0.3579], ["Ge", 0.5016, 0.7513, 0.3583], ["Ge", 0.7475, 0.4979, 0.3579], ["Ge", 0.125, 0.125, 0.3127], ["Ge", 0.375, 0.375, 0.3127], ["Ge", 0.125, 0.625, 0.3127], ["Ge", 0.375, 0.875, 0.3127], ["Ge", 0.625, 0.125, 0.3127], ["Ge", 0.875, 0.375, 0.3127], ["Ge", 0.625, 0.625, 0.3127], ["Ge", 0.875, 0.875, 0.3127], ["Ge", 0.0, 0.0, 0.2681], ["Ge", 0.25, 0.25, 0.2681], ["Ge", 0.0, 0.5, 0.2681], ["Ge", 0.25, 0.75, 0.2681], ["Ge", 0.5, 0.0, 0.2681], ["Ge", 0.75, 0.25, 0.2681], ["Ge", 0.5, 0.5, 0.2681], ["Ge", 0.75, 0.75, 0.2681], ["Ge", 0.125, 0.375, 0.2234], ["Ge", 0.375, 0.125, 0.2234], ["Ge", 0.125, 0.875, 0.2234], ["Ge", 0.375, 0.625, 0.2234], ["Ge", 0.625, 0.375, 0.2234], ["Ge", 0.875, 0.125, 0.2234], ["Ge", 0.625, 0.875, 0.2234], ["Ge", 0.875, 0.625, 0.2234], ["Ge", 0.0, 0.25, 0.1787], ["Ge", 0.25, 0.0, 0.1787], ["Ge", 0.0, 0.75, 0.1787], ["Ge", 0.25, 0.5, 0.1787], ["Ge", 0.5, 0.25, 0.1787], ["Ge", 0.75, 0.0, 0.1787], ["Ge", 0.5, 0.75, 0.1787], ["Ge", 0.75, 0.5, 0.1787], ["Ge", 0.125, 0.125, 0.134], ["Ge", 0.375, 0.375, 0.134], ["Ge", 0.125, 0.625, 0.134], ["Ge", 0.375, 0.875, 0.134], ["Ge", 0.625, 0.125, 0.134], ["Ge", 0.875, 0.375, 0.134], ["Ge", 0.625, 0.625, 0.134], ["Ge", 0.875, 0.875, 0.134], ["Ge", 0.005, 0.9951, 0.0881], ["Ge", 0.2549, 0.25, 0.0885], ["Ge", 0.0049, 0.498, 0.0884], ["Ge", 0.2546, 0.7508, 0.0858], ["Ge", 0.5061, 0.9936, 0.0907], ["Ge", 0.7516, 0.2528, 0.0907], ["Ge", 0.5074, 0.4986, 0.0856], ["Ge", 0.7582, 0.7426, 0.085], ["Ge", 0.1272, 0.3713, 0.0437], ["Ge", 0.3976, 0.1329, 0.0479], ["Ge", 0.1292, 0.8773, 0.0387], ["Ge", 0.3935, 0.6343, 0.0394], ["Ge", 0.6486, 0.3809, 0.0411], ["Ge", 0.8822, 0.132, 0.0498], ["Ge", 0.6279, 0.8724, 0.0432], ["Ge", 0.8985, 0.6229, 0.0378], ["Ge", 0.9938, 0.2495, 0.9994], ["Ge", 0.2774, 0.0091, 0.0038], ["Ge", 0.0444, 0.7268, 0.9866], ["Ge", 0.2502, 0.5095, 0.003], ["Ge", 0.554, 0.2218, 0.0011], ["Ge", 0.7545, 0.0122, 0.0079], ["Ge", 0.4941, 0.786, 0.9875], ["Ge", 0.8019, 0.4722, 0.9926], ["O", 0.3228, 0.1008, 0.804], ["O", 0.6729, 0.4959, 0.8545], ["O", 0.7604, 0.788, 0.8893], ["O", 0.8931, 0.3516, 0.9747], ["O", 0.1418, 0.5972, 0.7795], ["Sc", 0.7576, 0.612, 0.8904], ["O", 0.5162, 0.0487, 0.5786], ["O", 0.9708, 0.4308, 0.6994], ["O", 0.0011, 0.7164, 0.7242], ["O", 0.9957, 0.4874, 0.606], ["O", 0.1754, 0.2343, 0.4829], ["Sc", 0.0705, 0.1489, 0.5202], ["O", 0.1427, 0.1619, 0.7684], ["Sc", 0.2796, 0.3845, 0.6761], ["O", 0.3269, 0.9182, 0.5795], ["O", 0.3817, 0.4918, 0.878], ["Sc", 0.1451, 0.1008, 0.9121], ["O", 0.9838, 0.9703, 0.5969], ["O", 0.7106, 0.5425, 0.584], ["Sc", 0.4886, 0.7378, 0.7695], ["O", 0.847, 0.9189, 0.98], ["O", 0.1703, 0.0672, 0.6317], ["O", 0.5587, 0.8771, 0.7288], ["Sc", 0.5366, 0.0536, 0.719], ["Sc", 0.6902, 0.9151, 0.7724], ["O", 0.0186, 0.7542, 0.8143], ["Sc", 0.6756, 0.7717, 0.6901], ["O", 0.021, 0.7045, 0.64], ["O", 0.2045, 0.6743, 0.8607], ["O", 0.66, 0.1153, 0.978], ["O", 0.0431, 0.2011, 0.5832], ["O", 0.0305, 0.1964, 0.8783], ["O", 0.2053, 0.5511, 0.6762], ["Sc", 0.3867, 0.3312, 0.9134], ["O", 0.4191, 0.4452, 0.7163], ["Sc", 0.2927, 0.0967, 0.6809], ["Si", 0.5096, 0.5256, 0.6887], ["Sc", 0.8782, 0.89, 0.9208], ["O", 0.9631, 0.0362, 0.4935], ["O", 0.3171, 0.7428, 0.7768], ["O", 0.1661, 0.6221, 0.9726], ["Sc", 0.1459, 0.8846, 0.572], ["Sc", 0.8, 0.4213, 0.7177], ["O", 0.8982, 0.3483, 0.465], ["O", 0.426, 0.5426, 0.5503], ["O", 0.2947, 0.0754, 0.9536], ["O", 0.7628, 0.9988, 0.8207], ["O", 0.5127, 0.0531, 0.4972], ["Sc", 0.5338, 0.1608, 0.6299], ["Sc", 0.7557, 0.1657, 0.7772], ["O", 0.8797, 0.5837, 0.8459], ["Sc", 0.5373, 0.3151, 0.7379], ["O", 0.2467, 0.9833, 0.7306], ["O", 0.4543, 0.3139, 0.7944], ["Sc", 0.8786, 0.6829, 0.7812], ["Sc", 0.2862, 0.2847, 0.773], ["O", 0.4733, 0.5777, 0.7987], ["O", 0.8687, 0.8598, 0.4573], ["O", 0.1534, 0.9341, 0.8026], ["Sc", 0.1469, 0.779, 0.7671], ["O", 0.5781, 0.5504, 0.4844], ["O", 0.5999, 0.2075, 0.6896], ["O", 0.5745, 0.3036, 0.5928], ["O", 0.0488, 0.8111, 0.5313], ["O", 0.8536, 0.2516, 0.7292], ["Sc", 0.3024, 0.5804, 0.8129], ["O", 0.7649, 0.0332, 0.9025], ["Si", 0.2174, 0.0399, 0.7765], ["Sc", 0.4153, 0.3912, 0.582], ["O", 0.574, 0.1086, 0.7794], ["Sc", 0.8828, 0.8518, 0.5272], ["Sc", 0.653, 0.0963, 0.5382], ["Sc", 0.1275, 0.3274, 0.8589], ["Sc", 0.8877, 0.1101, 0.8582], ["Sc", 0.3622, 0.0569, 0.5408], ["O", 0.4855, 0.7499, 0.5602], ["O", 0.9189, 0.1647, 0.7988], ["O", 0.9976, 0.3902, 0.8138], ["Sc", 0.8669, 0.6148, 0.6069], ["O", 0.6343, 0.8368, 0.6344], ["O", 0.0047, 0.9677, 0.885], ["O", 0.5103, 0.8085, 0.9324], ["O", 0.2409, 0.4066, 0.8167], ["O", 0.8196, 0.638, 0.6711], ["O", 0.444, 0.0175, 0.6618], ["Sc", 0.3964, 0.954, 0.9195], ["O", 0.6333, 0.4521, 0.6959], ["O", 0.7579, 0.5408, 0.9466], ["O", 0.2533, 0.6884, 0.584], ["O", 0.7576, 0.7662, 0.751], ["O", 0.7186, 0.204, 0.4953], ["O", 0.3074, 0.445, 0.9567], ["O", 0.3718, 0.8894, 0.9852], ["Sc", 0.2388, 0.5663, 0.9102], ["Sc", 0.1508, 0.5761, 0.6179], ["Sc", 0.1205, 0.8529, 0.8604], ["O", 0.5248, 0.0426, 0.8818], ["O", 0.5206, 0.2657, 0.9497], ["O", 0.7073, 0.0818, 0.627], ["Sc", 0.7876, 0.9207, 0.6131], ["O", 0.5173, 0.28, 0.8713], ["O", 0.3663, 0.2407, 0.6418], ["Sc", 0.8069, 0.415, 0.8218], ["O", 0.847, 0.5202, 0.7668], ["O", 0.7603, 0.9712, 0.5492], ["O", 0.2538, 0.4231, 0.6055], ["O", 0.8356, 0.7661, 0.5807], ["Sc", 0.0972, 0.5259, 0.7237], ["O", 0.7304, 0.0449, 0.727], ["O", 0.3679, 0.8983, 0.4653], ["O", 0.5797, 0.8345, 0.8146], ["O", 0.3835, 0.1964, 0.7245], ["O", 0.9477, 0.1446, 0.6542], ["O", 0.8545, 0.8559, 0.6725], ["O", 0.5303, 0.6585, 0.7048], ["O", 0.0069, 0.7633, 0.935], ["O", 0.7978, 0.3389, 0.6512], ["O", 0.3031, 0.6989, 0.5046], ["Sc", 0.473, 0.1527, 0.8278], ["Si", 0.3628, 0.673, 0.5513], ["Sc", 0.4791, 0.8951, 0.6077], ["O", 0.4871, 0.4977, 0.6388], ["Sc", 0.6572, 0.9169, 0.8653], ["O", 0.0654, 0.1552, 0.9654], ["Sc", 0.2191, 0.2414, 0.6025], ["O", 0.1838, 0.0337, 0.5366], ["O", 0.1054, 0.4778, 0.8899], ["O", 0.6911, 0.3428, 0.7747], ["O", 0.3445, 0.23, 0.5576], ["O", 0.1819, 0.3745, 0.734], ["Sc", 0.6486, 0.179, 0.9046], ["Sc", 0.7808, 0.157, 0.6777], ["Si", 0.931, 0.7359, 0.6785], ["Sc", 0.616, 0.6313, 0.5386], ["Sc", 0.0073, 0.2738, 0.762], ["Sc", 0.9781, 0.3417, 0.6441], ["O", 0.1416, 0.286, 0.6589], ["O", 0.2585, 0.2351, 0.8904], ["O", 0.7391, 0.7255, 0.502], ["O", 0.3808, 0.3798, 0.4663], ["Sc", 0.0523, 0.5694, 0.837], ["O", 0.2489, 0.9394, 0.8891], ["Si", 0.0314, 0.0895, 0.6188], ["Sc", 0.6594, 0.4215, 0.6265], ["Sc", 0.5172, 0.4393, 0.8367], ["O", 0.7611, 0.2444, 0.8593]]}, "structure_after_r2scan": {"lattice_angstrom": [[11.361, 0.0, 0.0], [0.0, 11.361, 0.0], [0.0, 0.0, 31.786]], "sites_fractional": [["Ge", 0.9627, 0.974, 0.4431], ["Ge", 0.263, 0.2835, 0.4426], ["Ge", 0.983, 0.4759, 0.4666], ["Ge", 0.2863, 0.7651, 0.4556], ["Ge", 0.4788, 0.9946, 0.4489], ["Ge", 0.767, 0.2546, 0.4552], ["Ge", 0.4868, 0.4777, 0.4529], ["Ge", 0.7579, 0.7436, 0.4434], ["Ge", 0.1129, 0.3957, 0.4024], ["Ge", 0.3715, 0.1301, 0.4009], ["Ge", 0.1272, 0.8648, 0.4089], ["Ge", 0.3809, 0.6223, 0.4057], ["Ge", 0.6275, 0.3687, 0.407], ["Ge", 0.8685, 0.1278, 0.4011], ["Ge", 0.6194, 0.8746, 0.4039], ["Ge", 0.8845, 0.6013, 0.4042], ["Ge", 0.0026, 0.2526, 0.359], ["Ge", 0.2454, 0.996, 0.3603], ["Ge", 0.999, 0.744, 0.3608], ["Ge", 0.2502, 0.5044, 0.3586], ["Ge", 0.5035, 0.2506, 0.3588], ["Ge", 0.7457, 0.9994, 0.3582], ["Ge", 0.4985, 0.7486, 0.3588], ["Ge", 0.747, 0.4955, 0.3593], ["Ge", 0.125, 0.125, 0.3127], ["Ge", 0.375, 0.375, 0.3127], ["Ge", 0.125, 0.625, 0.3127], ["Ge", 0.375, 0.875, 0.3127], ["Ge", 0.625, 0.125, 0.3127], ["Ge", 0.875, 0.375, 0.3127], ["Ge", 0.625, 0.625, 0.3127], ["Ge", 0.875, 0.875, 0.3127], ["Ge", 0.0, 0.0, 0.2681], ["Ge", 0.25, 0.25, 0.2681], ["Ge", 0.0, 0.5, 0.2681], ["Ge", 0.25, 0.75, 0.2681], ["Ge", 0.5, 0.0, 0.2681], ["Ge", 0.75, 0.25, 0.2681], ["Ge", 0.5, 0.5, 0.2681], ["Ge", 0.75, 0.75, 0.2681], ["Ge", 0.125, 0.375, 0.2234], ["Ge", 0.375, 0.125, 0.2234], ["Ge", 0.125, 0.875, 0.2234], ["Ge", 0.375, 0.625, 0.2234], ["Ge", 0.625, 0.375, 0.2234], ["Ge", 0.875, 0.125, 0.2234], ["Ge", 0.625, 0.875, 0.2234], ["Ge", 0.875, 0.625, 0.2234], ["Ge", 0.0, 0.25, 0.1787], ["Ge", 0.25, 0.0, 0.1787], ["Ge", 0.0, 0.75, 0.1787], ["Ge", 0.25, 0.5, 0.1787], ["Ge", 0.5, 0.25, 0.1787], ["Ge", 0.75, 0.0, 0.1787], ["Ge", 0.5, 0.75, 0.1787], ["Ge", 0.75, 0.5, 0.1787], ["Ge", 0.125, 0.125, 0.134], ["Ge", 0.375, 0.375, 0.134], ["Ge", 0.125, 0.625, 0.134], ["Ge", 0.375, 0.875, 0.134], ["Ge", 0.625, 0.125, 0.134], ["Ge", 0.875, 0.375, 0.134], ["Ge", 0.625, 0.625, 0.134], ["Ge", 0.875, 0.875, 0.134], ["Ge", 0.0, 0.997, 0.0886], ["Ge", 0.2507, 0.2533, 0.0895], ["Ge", 0.9993, 0.5013, 0.0886], ["Ge", 0.2499, 0.7536, 0.0858], ["Ge", 0.5007, 0.996, 0.0909], ["Ge", 0.7475, 0.2552, 0.0912], ["Ge", 0.5033, 0.5006, 0.0861], ["Ge", 0.753, 0.7452, 0.0853], ["Ge", 0.1182, 0.3705, 0.0446], ["Ge", 0.3865, 0.132, 0.0481], ["Ge", 0.1186, 0.8774, 0.0381], ["Ge", 0.3823, 0.6306, 0.0397], ["Ge", 0.639, 0.3793, 0.0411], ["Ge", 0.8729, 0.1306, 0.05], ["Ge", 0.6176, 0.8716, 0.0433], ["Ge", 0.8866, 0.6221, 0.0372], ["Ge", 0.9832, 0.2503, 0.0009], ["Ge", 0.2657, 0.0079, 0.005], ["Ge", 0.0312, 0.7253, 0.9867], ["Ge", 0.2365, 0.5084, 0.0039], ["Ge", 0.5398, 0.2209, 0.0024], ["Ge", 0.7422, 0.012, 0.0087], ["Ge", 0.4774, 0.7832, 0.9894], ["Ge", 0.789, 0.4714, 0.9922], ["O", 0.2876, 0.0875, 0.8039], ["O", 0.6429, 0.4718, 0.8522], ["O", 0.7293, 0.7715, 0.8881], ["O", 0.8853, 0.3541, 0.9764], ["O", 0.108, 0.583, 0.7791], ["Sc", 0.724, 0.5934, 0.8874], ["O", 0.4896, 0.0186, 0.5789], ["O", 0.9425, 0.3995, 0.7007], ["O", 0.9749, 0.6944, 0.722], ["O", 0.9722, 0.4555, 0.6081], ["O", 0.1687, 0.2154, 0.4776], ["Sc", 0.0754, 0.1268, 0.5183], ["O", 0.0949, 0.15, 0.7774], ["Sc", 0.2488, 0.349, 0.6806], ["O", 0.3055, 0.8889, 0.5772], ["O", 0.3581, 0.4767, 0.8801], ["Sc", 0.1188, 0.0897, 0.9129], ["O", 0.9594, 0.9352, 0.5903], ["O", 0.6942, 0.516, 0.5843], ["Sc", 0.4589, 0.7161, 0.768], ["O", 0.8317, 0.9201, 0.9793], ["O", 0.1423, 0.03, 0.6288], ["O", 0.5378, 0.8458, 0.7284], ["Sc", 0.5172, 0.0175, 0.7152], ["Sc", 0.6707, 0.8852, 0.7712], ["O", 0.9849, 0.7369, 0.8145], ["Sc", 0.6522, 0.7411, 0.6885], ["O", 0.9948, 0.6797, 0.6374], ["O", 0.1773, 0.6611, 0.8605], ["O", 0.6444, 0.1138, 0.9796], ["O", 0.0261, 0.1674, 0.5799], ["O", 0.0021, 0.1797, 0.8782], ["O", 0.175, 0.5197, 0.6758], ["Sc", 0.3604, 0.318, 0.9144], ["O", 0.3947, 0.4248, 0.7123], ["Sc", 0.2504, 0.0772, 0.6809], ["Si", 0.4853, 0.4999, 0.6834], ["Sc", 0.8458, 0.8763, 0.9199], ["O", 0.9506, 0.0304, 0.4939], ["O", 0.2864, 0.7284, 0.7748], ["O", 0.1527, 0.6216, 0.9737], ["Sc", 0.1296, 0.8481, 0.5671], ["Sc", 0.7663, 0.3882, 0.7167], ["O", 0.8827, 0.3533, 0.4688], ["O", 0.3645, 0.5093, 0.5472], ["O", 0.2771, 0.0675, 0.9537], ["O", 0.7294, 0.995, 0.8172], ["O", 0.5032, 0.0546, 0.4987], ["Sc", 0.4967, 0.1346, 0.6287], ["Sc", 0.7206, 0.1442, 0.771], ["O", 0.8482, 0.565, 0.8444], ["Sc", 0.498, 0.2847, 0.7358], ["O", 0.1982, 0.9783, 0.7321], ["O", 0.4215, 0.2944, 0.7935], ["Sc", 0.854, 0.6476, 0.7803], ["Sc", 0.2485, 0.2692, 0.7766], ["O", 0.4406, 0.561, 0.7982], ["O", 0.8653, 0.8551, 0.4559], ["O", 0.121, 0.9179, 0.805], ["Sc", 0.1135, 0.7641, 0.7679], ["O", 0.5611, 0.5414, 0.4945], ["O", 0.5682, 0.1773, 0.6874], ["O", 0.5456, 0.2713, 0.5892], ["O", 0.0217, 0.7725, 0.5296], ["O", 0.8308, 0.2163, 0.7255], ["Sc", 0.2693, 0.5687, 0.8117], ["O", 0.7297, 0.015, 0.9013], ["Si", 0.1753, 0.029, 0.7793], ["Sc", 0.3834, 0.3672, 0.5799], ["O", 0.5334, 0.0963, 0.7725], ["Sc", 0.8649, 0.8367, 0.5269], ["Sc", 0.6372, 0.0884, 0.545], ["Sc", 0.098, 0.3164, 0.8615], ["Sc", 0.8505, 0.1045, 0.8595], ["Sc", 0.3446, 0.0259, 0.538], ["O", 0.4649, 0.7118, 0.5637], ["O", 0.8549, 0.2047, 0.8048], ["O", 0.978, 0.3842, 0.8177], ["Sc", 0.8474, 0.5871, 0.6059], ["O", 0.6075, 0.8164, 0.6348], ["O", 0.9657, 0.9539, 0.8831], ["O", 0.4869, 0.7977, 0.9341], ["O", 0.2155, 0.3967, 0.8196], ["O", 0.7962, 0.6155, 0.6696], ["O", 0.4085, 0.991, 0.6627], ["Sc", 0.3665, 0.9393, 0.9196], ["O", 0.6087, 0.4265, 0.69], ["O", 0.7393, 0.5342, 0.9458], ["O", 0.2254, 0.6692, 0.5834], ["O", 0.7354, 0.7352, 0.7504], ["O", 0.7139, 0.1946, 0.501], ["O", 0.2869, 0.4382, 0.958], ["O", 0.3553, 0.8847, 0.9877], ["Sc", 0.2171, 0.5554, 0.9105], ["Sc", 0.1289, 0.5453, 0.6168], ["Sc", 0.0843, 0.8373, 0.8624], ["O", 0.4907, 0.0215, 0.88], ["O", 0.4976, 0.2594, 0.9513], ["O", 0.6788, 0.0605, 0.6218], ["Sc", 0.756, 0.8955, 0.6106], ["O", 0.484, 0.2584, 0.871], ["O", 0.3388, 0.2135, 0.641], ["Sc", 0.7844, 0.3801, 0.8236], ["O", 0.8251, 0.4821, 0.7658], ["O", 0.7354, 0.9517, 0.5486], ["O", 0.223, 0.3907, 0.6074], ["O", 0.7884, 0.7334, 0.5761], ["Sc", 0.0642, 0.5106, 0.7222], ["O", 0.7013, 0.013, 0.7237], ["O", 0.3673, 0.8955, 0.4683], ["O", 0.555, 0.8151, 0.8129], ["O", 0.3247, 0.2009, 0.7217], ["O", 0.9172, 0.1083, 0.6477], ["O", 0.8306, 0.8338, 0.6695], ["O", 0.5062, 0.6325, 0.7004], ["O", 0.989, 0.7605, 0.9354], ["O", 0.7725, 0.3068, 0.6496], ["O", 0.2841, 0.6992, 0.5054], ["Sc", 0.4431, 0.1337, 0.8257], ["Si", 0.3371, 0.6481, 0.5508], ["Sc", 0.448, 0.8689, 0.6095], ["O", 0.4637, 0.4717, 0.6334], ["Sc", 0.6267, 0.9018, 0.8639], ["O", 0.0494, 0.1515, 0.9672], ["Sc", 0.1933, 0.2135, 0.6032], ["O", 0.1699, 0.9913, 0.5283], ["O", 0.0799, 0.4678, 0.8928], ["O", 0.6566, 0.3151, 0.7691], ["O", 0.3063, 0.1971, 0.556], ["O", 0.142, 0.3586, 0.7381], ["Sc", 0.6146, 0.1642, 0.907], ["Sc", 0.7539, 0.1289, 0.6734], ["Si", 0.9064, 0.7142, 0.676], ["Sc", 0.6268, 0.6377, 0.5429], ["Sc", 0.9749, 0.2739, 0.7618], ["Sc", 0.9536, 0.3093, 0.6461], ["O", 0.1161, 0.2408, 0.663], ["O", 0.2278, 0.2245, 0.8926], ["O", 0.7312, 0.7196, 0.4971], ["O", 0.3753, 0.3714, 0.4671], ["Sc", 0.0239, 0.5539, 0.8391], ["O", 0.2122, 0.9255, 0.8927], ["Si", 0.0057, 0.0535, 0.6134], ["Sc", 0.6347, 0.3897, 0.6224], ["Sc", 0.4837, 0.4211, 0.8361], ["O", 0.7344, 0.2402, 0.8727]]}, "definitions": "The barrier for holes is the channel's valence edge less the insulator's, and that for electrons is the insulator's conduction edge less the channel's. By our own rule, the glass's valence edge passes over one filled level for every 20 anions, which in oxides usually puts it 0.2 to 0.7 eV under the highest, and with nitrogen can put it further. Its conduction edge passes over up to as many empty levels that are spread over fewer than ten atoms.", "run_times": ["r²SCAN and HSE06 on the channel's crystal in our DFT code (8 atoms): 44 s on 16 vCPUs (Intel Xeon).", "melt, quench and vibrations of the glass with PET-MAD, 6 runs (107 atoms): 1,843 to 2,151 s each on 4 vCPUs (AMD EPYC).", "r²SCAN relaxation of the glass in our DFT code, 6 runs (107 atoms): 164 to 900 s each on 16 vCPUs (AMD EPYC, Intel Xeon).", "levels of the glass in our DFT code, once with HSE06 and twice with dielectric-dependent PBE0, 6 runs (107 atoms): 231 to 603 s each on 16 vCPUs (AMD EPYC, Intel Xeon).", "melt and quench of the insulator on the channel with PET-MAD, 10 runs (234 atoms): 520 to 1,463 s each on 16 vCPUs (AMD EPYC, Intel Xeon).", "r²SCAN relaxation of the stack in our DFT code, 10 runs (234 atoms): 180 to 473 s each on 16 vCPUs (AMD EPYC, Intel Xeon)."]}